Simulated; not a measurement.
{"material": "amorphous Hf₅₄Sc₂₅Zr₂₁ oxide", "nominal_atomic_percent": {"Hf": 18.78, "O": 65.22, "Sc": 8.7, "Zr": 7.3}, "how_its_cells_were_made": "The learned potential PET-MAD-S 1.6 cooled 6 melts of about 100 atoms (starting temperature 4200 to 4500 K) at 93 to 98 K/ps, with its pressure corrected to DFT's, to 45% of their starting temperature, and then to 300 K in a few ps. VASP, in r²SCAN+rVV10 without spin, then relaxed each glass's atoms and volume at 0 K. Springs kept the hot anions from pairing. So fast a quench leaves more disorder than a real glass has, and the composition may really crystallise or unmix.", "cell": "Number 4 of 6. One cell's values scatter about the glass's.", "atoms_in_the_cell": {"Hf": 19, "O": 64, "Sc": 8, "Zr": 7}, "structure": {"method": "A learned potential's quench, last relaxed in r²SCAN+rVV10 by our DFT code.", "cubic_cell_side_angstrom": 10.498, "positions_angstrom": {"Hf": [[5.99, 7.77, 1.42], [3.47, 9.77, 6.48], [1.37, 6.58, 4.5], [1.09, 10.04, 9.82], [2.14, 1.45, 1.58], [9.27, 8.1, 2.21], [2.39, 4.52, 2.03], [9.49, 0.7, 1.89], [5.84, 4.47, 1.64], [3.04, 4.13, 6.97], [9.24, 5.1, 7.0], [4.56, 5.4, 4.45], [6.7, 7.5, 6.98], [0.37, 2.85, 4.33], [7.63, 2.93, 3.92], [3.9, 7.3, 8.83], [8.82, 10.24, 7.34], [9.54, 4.87, 1.78], [4.03, 2.27, 9.48]], "O": [[5.37, 6.21, 7.97], [10.11, 9.16, 8.63], [2.21, 2.77, 3.24], [6.43, 4.47, 4.72], [7.26, 0.96, 7.83], [2.37, 0.73, 5.33], [1.96, 8.53, 5.25], [10.24, 1.23, 5.48], [9.46, 2.86, 2.7], [7.62, 8.88, 8.4], [4.23, 3.36, 5.47], [6.04, 9.85, 1.81], [7.41, 9.35, 5.87], [9.3, 6.38, 3.25], [10.39, 6.66, 8.5], [9.89, 9.47, 0.75], [2.55, 5.9, 0.56], [4.0, 8.19, 1.81], [0.78, 8.06, 3.09], [1.83, 10.25, 7.77], [7.66, 4.69, 2.55], [7.32, 8.15, 3.2], [2.68, 5.54, 8.48], [2.84, 0.69, 10.11], [4.56, 0.88, 7.57], [8.3, 1.48, 0.35], [10.42, 4.09, 8.43], [9.37, 9.72, 3.39], [7.9, 7.61, 0.74], [4.78, 10.27, 4.81], [2.83, 7.98, 7.39], [4.89, 3.61, 8.08], [7.89, 6.25, 8.4], [2.05, 8.17, 9.9], [7.61, 3.76, 7.63], [5.67, 6.26, 2.79], [1.98, 9.82, 1.34], [5.08, 8.76, 7.4], [8.47, 4.3, 0.02], [7.74, 0.96, 2.95], [10.07, 9.19, 6.07], [0.68, 0.96, 3.03], [1.41, 3.38, 5.97], [0.29, 6.22, 6.1], [0.54, 3.99, 0.61], [10.01, 1.27, 8.29], [4.21, 4.24, 2.77], [9.16, 3.88, 5.19], [3.05, 3.08, 0.61], [3.9, 0.92, 2.34], [0.4, 1.37, 0.37], [5.07, 8.57, 10.02], [0.73, 4.83, 3.28], [5.78, 3.29, 10.46], [10.39, 6.6, 0.8], [2.42, 2.67, 8.25], [2.84, 6.29, 3.11], [5.77, 5.96, 0.19], [6.09, 2.68, 2.59], [2.94, 5.71, 5.61], [5.32, 0.79, 10.17], [8.18, 6.53, 5.94], [6.72, 1.6, 5.14], [5.69, 6.94, 5.26]], "Sc": [[4.13, 9.98, 0.85], [6.5, 1.33, 1.22], [8.94, 7.69, 9.52], [0.81, 8.05, 7.23], [3.89, 1.69, 4.24], [1.15, 1.58, 7.06], [5.91, 10.15, 8.62], [6.14, 2.34, 6.9]], "Zr": [[0.61, 9.94, 4.53], [6.5, 4.78, 9.05], [9.64, 2.71, 9.79], [6.7, 10.05, 4.16], [1.01, 5.49, 9.66], [2.13, 7.73, 1.53], [7.43, 6.22, 4.11]]}}, "density": {"method": "The volume that VASP's r²SCAN+rVV10 gave after the learned potential's quench.", "known_error": "It was 4% from the measured density (root mean square) in 45 oxide glasses and dense films.", "g_per_cm3": 7.77}, "thermal_conductivity": {"method": "Calculated by the harmonic theory of Allen and Feldman, in r²SCAN+rVV10 without spin, by our plane-wave PAW DFT code. That relaxed the cell's atoms again at its volume, to 0.003 eV/Å, and found its force constants by perturbation theory, at 500 eV and Γ. They were interpolated to 4×4×4 wavevectors, with the long-ranged forces of the Born charges. A mode's diffusivity sums its couplings to the others by the heat flux, and we gave that sum's delta function a Gaussian's standard deviation of 1.2 meV, which is four spacings of the lower half of the modes. The modes have Bose–Einstein statistics, and the structure is frozen at every temperature. Anharmonicity, the long free paths of sound waves, any electrons' heat and a film's interfaces are left out.", "known_error": "It usually reads low, and it failed its check on films. For about 55 bulk oxide glasses at room temperature, it gave a median 0.8 of the measured value, and 0.65 to 1.1 for eight in ten. About a quarter of those were measured as diffusivities, which we multiplied by our own heat capacities. For 19 oxide and nitride films the median was 0.8 too, but that range was 0.5 to 1.6, and it predicted the changes between one laboratory's films no better than assuming none. In–Zn and In–Ga–Zn oxides read 0.45 to 0.75, and no oxide of Hf or Zr could be checked. Other temperatures are nearly unchecked, and the cold values can be much lower still, as Si₃N₄'s was at 100 K.", "at_300_k_w_per_m_k": 0.978, "along_x_y_and_z_at_300_k_w_per_m_k": [0.973, 1.0, 0.955], "by_temperature_w_per_m_k": {"100 K": 0.44, "150 K": 0.64, "200 K": 0.793, "250 K": 0.901, "300 K": 0.978, "400 K": 1.07, "500 K": 1.12, "600 K": 1.15}}, "dielectric_response": {"method": "Perturbation theory in r²SCAN+rVV10 by our DFT code, on a shifted 2×2×2 mesh, with the ions' part from the harmonic modes at Γ. One soft mode can dominate that part in a cell.", "known_error": "These weren't themselves checked against measurements. In 356 oxide cells both constants were a median 2% above those of a method in VASP, whose static constant erred by about 25% against measured oxides. That one was 1.6 to 1.8 times too high for five of nine films with much La or Zr, and only 0.4 to 0.6 of the four highest measured constants, those of Nb₂O₅, SrTa₂O₆, LaLuO₃ and a bismuth borate.", "electronic_dielectric_constant": 4.58, "static_dielectric_constant": 22.5, "mean_born_charges_e": {"Hf": 5.07, "O": -2.53, "Sc": 3.75, "Zr": 5.07}}, "run_times": ["r²SCAN+rVV10 relaxation, perturbation theory with a field and Allen–Feldman sums in our DFT code (98 atoms): 686 s on 16 vCPUs (AMD EPYC)."]}